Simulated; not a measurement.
{"formula": "Sr6In2N", "space_group": "Fm-3m", "property": "surface energy and work function", "of": {"face": "(1 0 0)", "terminations": ["Sr4N, with Sr at 2.55 Å beneath it as cut", "Sr, with 2 In at 0.14 Å beneath it as cut"]}, "method": {"name": "r²SCAN on a slab", "program": "dft", "known_error": "In our r²SCAN tests on four faces of Fe and Ni, work functions were 0.25 to 1.0 eV too low, and Fe's mean surface energy matched measurement; other magnets' are untested."}, "notes": ["The slab was started in the crystal's magnetic order, and no other was tried at the face.", "The surface stress is rough: in our test on one face of a metal, it went from 0.8 to 1.9 N/m with the mesh and the thickness.", "The moments are sizes, for each element's outermost atoms, however deep those lie. Each is within a sphere whose radius is about 0.4 of its atom's shortest bond, so a change in that bond at the face changes the value by that alone.", "The cut breaks 13.8 Sr–In (3.80 Å) and 1.7 Sr–N (2.55 Å) bonds per nm², for the two new faces together.", "The slab's two sides differ, so its energy and stress are their means, and any pair of numbers is in the order of the terminations.", "The slab is bare and stoichiometric. A learned potential (PET-OMat) chose its cut and starting positions, from which r²SCAN relaxed it, with its middle held. A reconstruction may have been missed, and no other thickness was tried.", "The remaining notes are on the crystal's structure and ground state.", "r²SCAN can give a metal moments that are too large, or that the real one lacks, and can choose the wrong order."], "values": {"mean_surface_energy_J_per_m2": 0.51, "work_function_eV": [2.51, 2.6], "mean_tensile_surface_stress_averaged_over_directions_N_per_m": 0.1, "outer_atoms_move_out_from_slab_middle_A": [{"Sr": -0.08, "N": -0.17}, {"Sr": 0.18}], "moment_within_spheres_of_topmost_atoms_μB": [{"In": 0.24}, {"In": 0.36}], "their_moment_within_spheres_in_the_crystal_μB": [{"In": 0.31}, {"In": 0.31}]}, "structure": {"cell": {"a": 10.749}, "sites": [["Sr", "24e", 0.2374, 0, 0], ["In", "8c", 0.25, 0.25, 0.25], ["N", "4a", 0, 0, 0]], "relaxed_in": "r²SCAN", "starting_structure": "a calculated one from the Alexandria database", "slab": {"atoms": 18, "thickness_A": 10.7, "surface_cell": {"a": 7.6, "b": 7.6, "gamma": 90.0}}}, "ground_state": {"method": "r²SCAN", "program": "dft", "energy_above_hull_meV_per_atom": 0, "magnetic_order": "ferromagnetic"}, "run_times": {"this_property": ["The learned potential PET-OMat, first guess at the structure, which DFT may not use (9 atoms): 8 s on 4 vCPUs (AMD EPYC).", "The learned potential PET-OMat, screening and relaxations of candidate slabs, 3 runs (at most 96 atoms): from 44 s (1 face) to 2.4 min (8 faces) on 16 vCPUs, summing to 3.9 min.", "r²SCAN relaxation in a fixed cell, 3 runs (spin-polarised, cell with vacuum): from 37 s (18 atoms, 25 k-points, 4 steps) to 2.8 min (27 atoms, 20 k-points, 5 steps) on 16 vCPUs (Intel Xeon), summing to 5.6 min.", "r²SCAN single point, 6 runs (spin-polarised): from 40 s (18 atoms, 64 k-points, cell with vacuum) to 5.8 min (27 atoms, 48 k-points, cell with vacuum) on 16 vCPUs, summing to 14 min.", "Together these used 6.2 vCPU-hours.", "These runs were for 3 cuts of its faces together."]}}